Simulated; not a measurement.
{"property": "binding energies and charge levels of a defect pair", "host": "4H-SiC", "formula": "SiC", "space_group": "P6_3mc", "defect": "a vacancy of Si next to an interstitial F", "symbol": "v_Si–F_i", "method": "The defects' values and the gaps are calculated by DFT, and not measured. The main ones are the hybrid HSE06's, with r²SCAN's beside them where those were obtained. The program is the DFT code (and for some runs version 0.2.0), a plane-wave PAW code, at 420 eV, with one mean-value k-point in each supercell. In every functional the cell is held at r²SCAN's lattice, and the host's sites and the distances between them are r²SCAN's. At each charge r²SCAN relaxed many starts in the small cell (sites, bonds made or broken, spins and random moves), and the best of those in the main cell. HSE06 then relaxed the best few at the charges that might be stable, with further starts where a carrier might settle on one atom. In the main cell the lowest states' energies add r²SCAN's change from that k-point to a 2×2×2 mesh. Charged cells have Kumagai and Oba's correction (Phys. Rev. B 89, 195205), by our own code, with the static permittivity. Band edges are the perfect crystal's in the same functional, a hybrid's from a coarse mesh plus r²SCAN's change to a fine one, and they aren't shifted to the measured gap. As a check of the size, r²SCAN's lowest structures were relaxed again in the large cell. There is no spin–orbit coupling, dispersion term or vibrational energy. Each run's spin is collinear and fixed. Open shells with no net spin were tried only on dangling bonds in a covalent crystal, or where some moments had turned over by themselves. Holes on separate anions were mostly tried only with parallel spins, so their net spin is undecided.", "known_error": "Against 60 measured levels of pairs, most of them in Si and none a deep one in an oxide, this method's HSE06 missed by 0.09 eV on average and by at most 0.42, so close levels or spins may be in the wrong order, and 14 of the 60 came out metastable or at or beyond a band's edge. Against 18 measured binding energies HSE06 missed by 0.21 eV on average and by at most 0.74, nearly always binding too strongly. Other functionals' values weren't checked against measurements. Levels in wide-gap oxides and nitrides are probably less sure, since they move with the share of exact exchange. The large cell moved about 95% of r²SCAN's levels and bindings by 0.09 eV or less, though it tends to move a layered host's further. Searching 61 defects again, with three times the random moves, found a lower state in HSE06 for 5 of them, by 0.2 to 0.5 eV, and at 7 of 183 stable charges.", "definitions": "The two parts are nearest neighbours of their kinds of site, and an interstitial lies beside its partner or on an atom beside it. A binding energy is the separate parts' energy less the pair's, so it's positive where they attract. At a fixed charge the parts share it in the cheapest way that their counted states allow, which may leave a hole (h⁺) or an electron (e⁻) to the crystal. At a given Fermi level each has its own stable charge, and electrons come and go at that level. A neutral defect is the lowest of its neutral state and its charged ones with their carriers given to the crystal, at the band's edge or self-trapped. Each charge has the lowest sites, shape and spin that were found for it, so a level may join states on unlike sites. Levels are thermodynamic. Stable charges, structures and unlabelled values are HSE06's. A level at or just beyond an edge is of a localised state, and may lie inside the real gap, above all where HSE06's is too narrow. Another functional's values are for the same charges, from its own valence band, and may lie outside its own gap. They're left out where no such state was obtained in it, or its lowest isn't counted. A state isn't counted if a carrier has over 30% of its weight spread on the far half of the atoms, so shallow, hydrogen-like levels are missing, and such a donor or acceptor shows as charged across the gap. Nor is one in which the host breaks down at an extreme charge, by joining its anions with more holes than the parts bring or by further atoms leaving their sites, though most that have a milder charge's shape do count, as do most pairs with v_O at +2. Such states weren't searched in full. A state's energy is its cell's less the perfect cell's, with its electrons exchanged at the valence band's top and no reservoir for its atoms. Its nearest atoms are in Å from its middle. An atom's moment is the spin in its share of the cell, which can be a neighbour's dangling bond's. A small v is a vacancy.", "notes_with_values_in_HSE06_unless_they_name_another_method": ["Some of these results are doubtful; see the notes after them."], "band_gap_eV": {"HSE06": 3.14, "r2SCAN": 2.6}, "binding_energies": {"at_fixed_charge": [{"reaction": "v_Si(0) + F_i(+1) → v_Si–F_i(+1)", "binding_eV": {"HSE06": 3.63}}, {"reaction": "v_Si(-1) + F_i(+1) → v_Si–F_i(0)", "binding_eV": {"HSE06": 4.66, "r2SCAN": 4.61, "r2SCAN_in_the_large_cell": 4.58}}, {"reaction": "v_Si(0) + F_i(-1) → v_Si–F_i(-1)", "binding_eV": {"HSE06": 3.36, "r2SCAN": 3.25, "r2SCAN_in_the_large_cell": 3.26}}, {"reaction": "v_Si(-1) + F_i(-1) → v_Si–F_i(-2)", "binding_eV": {"HSE06": 2.2, "r2SCAN": 2.0, "r2SCAN_in_the_large_cell": 2.0}}, {"reaction": "v_Si(-2) + F_i(-1) → v_Si–F_i(-3)", "binding_eV": {"HSE06": 1.72, "r2SCAN": 1.46, "r2SCAN_in_the_large_cell": 1.53}}], "by_fermi_level_in_HSE06": [{"fermi_level": "the valence band's top", "reaction": "v_Si(0) + F_i(+1) → v_Si–F_i(+1)", "doubt": "Undecided, since in HSE06 it would move by -0.7 eV with the rearranged states that aren't counted.", "binding_eV": {"HSE06": 3.63}}, {"fermi_level": "mid-gap", "reaction": "v_Si(-1) + F_i(-1) → v_Si–F_i(0) + 2 e⁻", "binding_eV": {"HSE06": 3.39}}, {"fermi_level": "the conduction band's bottom", "reaction": "v_Si(-4) + F_i(-1) → v_Si–F_i(-3) + 2 e⁻", "binding_eV": {"HSE06": 1.24}}], "between_neutral_defects_in_HSE06": {"binding_eV": {"HSE06": 5.24}, "with_their_carriers_in_the_crystal": ["F_i(-1)"]}}, "stable_charges_in_HSE06": [1, 0, -1, -2, -3], "charge_transition_levels": [{"transition": "(+1/0)", "above_valence_band_eV": {"HSE06": 0.27}, "below_conduction_band_in_HSE06_eV": 2.87}, {"transition": "(0/-1)", "above_valence_band_eV": {"HSE06": 1.88, "r2SCAN": 1.45, "r2SCAN_in_the_large_cell": 1.44}, "below_conduction_band_in_HSE06_eV": 1.26}, {"transition": "(-1/-2)", "above_valence_band_eV": {"HSE06": 2.46, "r2SCAN": 2.15, "r2SCAN_in_the_large_cell": 2.16}, "below_conduction_band_in_HSE06_eV": 0.68}, {"transition": "(-2/-3)", "above_valence_band_eV": {"HSE06": 2.91, "r2SCAN": 2.57, "r2SCAN_in_the_large_cell": 2.5}, "below_conduction_band_in_HSE06_eV": 0.23}], "parts_alone": {"v_Si": {"stable_charges_in_HSE06": [0, -1, -2, -3, -4], "charge_transition_levels": [{"transition": "(0/-1)", "above_valence_band_eV": {"HSE06": 1.3, "r2SCAN": 0.9, "r2SCAN_in_the_large_cell": 0.9}, "below_conduction_band_in_HSE06_eV": 1.84}, {"transition": "(-1/-2)", "above_valence_band_eV": {"HSE06": 2.42, "r2SCAN": 2.03, "r2SCAN_in_the_large_cell": 2.03}, "below_conduction_band_in_HSE06_eV": 0.72}, {"transition": "(-2/-3)", "above_valence_band_eV": {"HSE06": 2.69, "r2SCAN": 2.34, "r2SCAN_in_the_large_cell": 2.35}, "below_conduction_band_in_HSE06_eV": 0.45}, {"transition": "(-3/-4)", "above_valence_band_eV": {"HSE06": 3.11, "r2SCAN": 2.77, "r2SCAN_in_the_large_cell": 2.73}, "below_conduction_band_in_HSE06_eV": 0.03}], "levels_at_or_just_beyond_an_edge_in_HSE06": [{"transition": "(+1/0)", "above_valence_band_eV": {"HSE06": 0.0, "r2SCAN": -0.17}, "below_conduction_band_in_HSE06_eV": 3.14}]}, "F_i": {"stable_charges_in_HSE06": [1, -1], "charge_transition_levels": [{"transition": "(+1/-1)", "above_valence_band_eV": {"HSE06": 0.94, "r2SCAN": 0.5, "r2SCAN_in_the_large_cell": 0.51}, "below_conduction_band_in_HSE06_eV": 2.2}]}}, "states": [{"method": "HSE06, with r²SCAN's change to the finer mesh in its energy", "charge": 3, "stable_for_fermi_levels_eV": null, "net_spin_μB": 0, "structure": "One F lies 0.50 Å from a 4-fold site of Si, with 1 C at 1.49 Å.", "energy_eV": {"HSE06": -162.737}, "of_which_Kumagai_Oba_correction_eV": 1.138}, {"method": "HSE06, with r²SCAN's change to the finer mesh in its energy", "charge": 2, "stable_for_fermi_levels_eV": null, "net_spin_μB": 1, "structure": "One F lies 0.56 Å from a 4-fold site of Si, with 1 C at 1.47 Å. Its largest moments, in μB, are 0.60 on C and 0.10 on C.", "energy_eV": {"HSE06": -163.382}, "of_which_Kumagai_Oba_correction_eV": 0.454}, {"method": "HSE06, with r²SCAN's change to the finer mesh in its energy", "charge": 1, "stable_for_fermi_levels_eV": [0.0, 0.27], "net_spin_μB": 0, "structure": "One F lies 0.62 Å from a 4-fold site of Si, with 1 C at 1.45 Å. Its largest moments, in μB, are 0.66 on C and -0.64 on C. With opposed moments it may be a broken-symmetry stand-in, in which case the true spin state and the gaps to other spins may differ.", "energy_eV": {"HSE06": -163.585}, "of_which_Kumagai_Oba_correction_eV": 0.079, "nearest_atoms": ["F 0.00 0.00 0.00", "C 0.00 0.15 1.45", "C 0.01 -1.94 -1.35", "C -1.75 1.20 -1.33", "C 1.76 1.20 -1.32", "Si 0.00 -1.65 2.00"], "next_state_found": {"method": "HSE06, with r²SCAN's change to the finer mesh in its energy", "higher_by_eV": {"HSE06": 0.08}, "net_spin_μB": 2, "structure": "One F lies 0.61 Å from a 4-fold site of Si, with 1 C at 1.45 Å. Its largest moments, in μB, are 0.71 on C and 0.69 on C."}}, {"method": "HSE06, with r²SCAN's change to the finer mesh in its energy", "charge": 0, "stable_for_fermi_levels_eV": [0.27, 1.88], "net_spin_μB": 1, "structure": "One F lies 0.65 Å from a 4-fold site of Si, with 1 C at 1.43 Å. Its largest moments, in μB, are 0.71 on C, 0.70 on C and -0.68 on C. With opposed moments it may be a broken-symmetry stand-in, in which case the true spin state and the gaps to other spins may differ.", "energy_eV": {"HSE06": -163.316}, "of_which_Kumagai_Oba_correction_eV": 0, "nearest_atoms": ["F 0.00 0.00 0.00", "C 0.00 0.01 1.43", "C 0.00 -2.02 -1.39", "C -1.77 1.02 -1.39", "C 1.77 1.03 -1.39"], "next_state_found": {"method": "HSE06, with r²SCAN's change to the finer mesh in its energy", "higher_by_eV": {"HSE06": 0.08}, "net_spin_μB": 1, "structure": "One F lies 0.61 Å from a 4-fold site of Si, with 1 C at 1.42 Å. Its largest moments, in μB, are 0.71 on C, 0.70 on C and -0.69 on C. With opposed moments it may be a broken-symmetry stand-in, in which case the true spin state and the gaps to other spins may differ."}}, {"method": "HSE06, with r²SCAN's change to the finer mesh in its energy", "charge": -1, "stable_for_fermi_levels_eV": [1.88, 2.46], "net_spin_μB": 2, "structure": "One F lies 0.68 Å from a 4-fold site of Si, with 1 C at 1.42 Å. Its largest moments, in μB, are 0.56 on C, 0.55 on C and 0.46 on C.", "energy_eV": {"HSE06": -161.438}, "of_which_Kumagai_Oba_correction_eV": 0.245, "nearest_atoms": ["F 0.00 0.00 0.00", "C 0.01 -1.35 -0.43", "C -1.72 1.64 -0.42", "C 1.75 1.64 -0.42", "C 0.01 0.64 2.40", "Si 0.01 -1.20 -2.30", "Si -1.56 -2.10 0.28", "Si 1.58 -2.09 0.28"], "next_state_found": {"method": "HSE06, with r²SCAN's change to the finer mesh in its energy", "higher_by_eV": {"HSE06": 0.04}, "net_spin_μB": 0, "structure": "One F lies 0.74 Å from a 4-fold site of Si, with 1 C at 1.42 Å. Its largest moments, in μB, are 0.69 on C and -0.69 on C. With opposed moments it may be a broken-symmetry stand-in, in which case the true spin state and the gaps to other spins may differ."}}, {"method": "HSE06, with r²SCAN's change to the finer mesh in its energy", "charge": -2, "stable_for_fermi_levels_eV": [2.46, 2.91], "net_spin_μB": 1, "structure": "One F lies 0.72 Å from a 4-fold site of Si, with 1 C at 1.40 Å. Its largest moments, in μB, are 0.67 on C.", "energy_eV": {"HSE06": -158.978}, "of_which_Kumagai_Oba_correction_eV": 0.798, "nearest_atoms": ["F 0.00 0.00 0.00", "C -0.01 0.16 1.39", "C -0.01 -1.88 -1.45", "C -1.76 1.18 -1.42", "Si 1.57 -0.72 1.89", "C 1.76 1.19 -1.43", "Si -1.59 -0.72 1.88"], "next_state_found": {"method": "HSE06, with r²SCAN's change to the finer mesh in its energy", "higher_by_eV": {"HSE06": 0.03}, "net_spin_μB": 1, "structure": "One F lies 0.70 Å from a 4-fold site of Si, with 1 C at 1.40 Å. Its largest moments, in μB, are 0.68 on C."}}, {"method": "HSE06, with r²SCAN's change to the finer mesh in its energy", "charge": -3, "stable_for_fermi_levels_eV": [2.91, 3.14], "net_spin_μB": 0, "structure": "One F lies 0.69 Å from a 4-fold site of Si, with 1 C at 1.39 Å.", "energy_eV": {"HSE06": -156.072}, "of_which_Kumagai_Oba_correction_eV": 1.72, "nearest_atoms": ["F 0.00 0.00 0.00", "C 0.04 -1.29 -0.52", "C 0.05 0.69 2.39", "C -1.74 1.71 -0.57", "Si -1.52 -2.05 0.16", "C 1.83 1.70 -0.57", "Si 1.62 -2.03 0.16"]}, {"method": "HSE06, with r²SCAN's change to the finer mesh in its energy", "charge": -4, "stable_for_fermi_levels_eV": null, "net_spin_μB": 1, "structure": "One F lies between the sites, with 3 Si at 1.86 to 2.27 Å and 3 C at 2.27 to 2.40 Å. A 4-fold site of Si is empty, 1.44 Å from the F. Of the host's other atoms, these have drawn together: Si–C from 3.15 to 2.08 Å. Its largest moments, in μB, are 0.70 on C.", "energy_eV": {"HSE06": -151.889}, "of_which_Kumagai_Oba_correction_eV": 2.828}], "search": {"charges_tried": [-5, -4, -3, -2, -1, 0, 1, 2, 3], "r2SCAN_relaxations_in_the_small_cell": 510, "r2SCAN_relaxations_in_the_main_cell": 59, "HSE06_relaxations": 24}, "host_crystal": {"lattice": "relaxed in r²SCAN", "primitive_cell_Å": ["3.0775 0.0000 0.0000", "-1.5388 2.6652 0.0000", "0.0000 0.0000 10.0765"], "atoms_Å": ["Si 0.0000 0.0000 10.0762", "Si 0.0000 0.0000 5.0380", "Si 0.0000 1.7768 2.5194", "Si 1.5388 0.8884 7.5577", "C 0.0000 0.0000 1.8885", "C 0.0000 0.0000 6.9268", "C 0.0000 1.7768 4.4143", "C 1.5388 0.8884 9.4526"], "static_permittivity_in_r2SCAN_xx_yy_zz": [9.7, 9.7, 10.4], "supercells": {"small": {"atoms": 96, "nearest_image_Å": 10.7}, "main": {"atoms": 160, "nearest_image_Å": 12.3, "matrix": [[0, 4, 0], [2, -1, -1], [-5, -2, 0]], "k_point": [0.188, 0.145, 0.25]}, "large": {"atoms": 320, "nearest_image_Å": 15.9}}}, "notes_on_the_results": {"notes_with_values_in_HSE06_unless_they_name_another_method": ["v_Si–F_i(+1) is metastable: in r²SCAN the same atoms are 2.68 eV lower as another defect, which isn't counted and wasn't itself searched. There: One C lies 0.47 Å from a 4-fold site of Si, with 3 C at 1.56 to 1.58 Å. One F lies 0.47 Å from a 4-fold site of C, with 2 Si at 1.83 to 1.86 Å. Those two atoms are 2.67 Å apart.", "v_Si–F_i(+1) has another spin within 0.1 eV, so its spin is undecided.", "v_Si–F_i(0) has another spin within 0.1 eV, so its spin is undecided.", "v_Si–F_i(-1) has another spin within 0.1 eV, so its spin is undecided.", "In r²SCAN, at some Fermi levels, the atoms of v_Si–F_i are lower as another defect of charge +3, which isn't counted. There: One C lies 0.50 Å from a 4-fold site of Si, with 3 C at 1.52 to 1.53 Å. One F lies 0.34 Å from a 4-fold site of C, with 3 Si at 1.91 to 2.33 Å. Those two atoms are 2.67 Å apart.", "v_Si(+1) is metastable: in r²SCAN the same atoms are 1.97 eV lower as another defect, which isn't counted and wasn't itself searched. There: One C lies 0.46 Å from a 4-fold site of Si, with 3 C at 1.57 to 1.58 Å. A 4-fold site of C is empty, 2.35 Å from the C. Its largest moments, in μB, are 0.59 on C.", "v_Si(0) has another spin within 0.1 eV, so its spin is undecided.", "v_Si(-4) has a charge correction of 3.2 eV, so its energy is less sure.", "In r²SCAN, at some Fermi levels, the atoms of v_Si are lower as another defect of charge +2, which isn't counted. There: One C lies 0.48 Å from a 4-fold site of Si, with 3 C at 1.53 to 1.54 Å. A 4-fold site of C is empty, 2.36 Å from the C.", "v_Si(+3) has a state in which atoms of the host have joined or left their sites to take the further holes, which isn't counted. It would lie under the less positive charges for a Fermi level below 0.23 eV."]}, "run_times": ["search of many r²SCAN relaxations, four at a time, in the small cell, 14 runs (95 to 97 atoms): 424 to 1,639 s each on 16 vCPUs (AMD EPYC).", "r²SCAN relaxation, in the main cell, 60 runs: 28 to 142 s each on 8 vCPUs (AMD EPYC).", "HSE06 band edges, in the primitive cell (8 atoms): 8 s on 32 vCPUs (AMD EPYC).", "r²SCAN band edges, in the primitive cell, 2 runs (8 atoms): 6 to 10 s each on 32 vCPUs (AMD EPYC).", "HSE06 relaxation, in the main cell, 25 runs: 5 to 21 s each on one H100.", "r²SCAN single point, in the main cell on 2×2×2 k-points, 37 runs: 31 to 138 s each on 16 vCPUs (AMD EPYC).", "r²SCAN single point, in the main cell, 16 runs: 23 to 109 s each on 8 vCPUs (AMD EPYC, Intel Xeon).", "r²SCAN relaxation, in the large cell: 31 s on 32 vCPUs (AMD EPYC).", "r²SCAN relaxation, in the large cell, 6 runs: 5 to 7 s each on one H100."]}